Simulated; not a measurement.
{"formula": "Ir4PdGa5", "space_group": "P4/mmm", "property": "relaxed structure and formation energy", "method": {"name": "r²SCAN", "program": "our DFT code", "known_error": "On alloys and other crystals with few anions or none in our tests, it missed measured formation enthalpies by 0.05 eV per atom and volumes by 1.5% on average. Its competing phases and elements may have used any of our builds. Put on one zero, their energies agreed within 0.13 meV per atom in nine of ten, but about one magnetic run in fifty ended in another state."}, "notes": ["A learned potential took the relaxation's first steps, and DFT finished it. No distortion of lower symmetry was looked for, except any that an order of spins or orbitals brings, so the crystal may be unstable against one.", "The values with spin–orbit coupling rest on a further run, with no atom moved. All the others leave it out. In our tests on six compounds, our DFT code and VASP differed by 0.01 eV per atom on average in the coupling's effect on the formation energy.", "The hull is built from a list of measured and predicted phases of these elements, in the same method. Most of those were relaxed by a learned potential and then loosely by DFT, which in a few left the potential's cell as it was.", "In our tests the cohesive energies of 22 transition metals missed by 0.4 eV per atom on average, and a compound carries its elements' errors in proportion.", "The states at the Fermi level are averaged over about 0.1 eV.", "A label such as Ir1 counts that element's sites, in the structure's order.", "The formation energy is relative to fcc Ir, fcc Pd (ferromagnetic in r²SCAN, unlike the real metal; the moments lower that metal by about 10 meV per Pd atom) and α-Ga.", "Our list of phases has no other structure of this formula, so none was compared."], "structure": {"cell": {"a": 2.93, "c": 16.338}, "sites": [["Ir", "2g", 0, 0, 0.2039], ["Ir", "2g", 0, 0, 0.4019], ["Pd", "1a", 0, 0, 0], ["Ga", "1d", 0.5, 0.5, 0.5], ["Ga", "2h", 0.5, 0.5, 0.1056], ["Ga", "2h", 0.5, 0.5, 0.3033]], "relaxed_in": "r²SCAN", "before_relaxation": {"source": "a calculated one from the Alexandria database", "space_group": "P4/mmm", "cell": {"a": 2.976, "c": 16.35}, "sites": [["Ir", "2g", 0, 0, 0.2045], ["Ir", "2g", 0, 0, 0.4023], ["Pd", "1a", 0, 0, 0], ["Ga", "1d", 0.5, 0.5, 0.5], ["Ga", "2h", 0.5, 0.5, 0.1057], ["Ga", "2h", 0.5, 0.5, 0.3036]]}}, "values": {"formation_energy_eV_per_atom": -0.464, "energy_above_hull_meV_per_atom": 23, "cohesive_energy_eV_per_atom": 5.14, "band_gap_eV": 0.0, "states_at_fermi_level_per_eV_per_atom": 0.21, "unenhanced_sommerfeld_coefficient_mJ_per_K2_per_mol_of_atoms": 0.48, "density_g_per_cm3": 14.49, "volume_Å3_per_atom": 14.02, "magnetic_order": "none", "formation_energy_with_spin_orbit_eV_per_atom": -0.439, "band_gap_with_spin_orbit_eV": 0.0, "states_at_fermi_level_with_spin_orbit_per_eV_per_atom": 0.21, "dimensions_of_bonding": 3, "is_polar": false, "nearest_neighbours_Å": {"Ir–Ga": 2.62, "Pd–Ga": 2.7}, "neighbours": {"Ir1": "8 Ga (4 at 2.62 and 4 at 2.63 Å) and 4 Ir at 2.93 Å", "Ir2": "8 Ga at 2.62 Å and 4 Ir at 2.93 Å", "Pd": "8 Ga at 2.70 Å and 4 Pd at 2.93 Å", "Ga1": "8 Ir at 2.62 Å and 4 Ga at 2.93 Å", "Ga2": "4 Ir at 2.62 Å, 4 Pd at 2.70 Å and 4 Ga at 2.93 Å", "Ga3": "8 Ir (4 at 2.62 and 4 at 2.63 Å) and 4 Ga at 2.93 Å"}, "shortest_distances_of_other_pairs_Å": {"Ir–Pd": 3.33}, "lowest_mixture_of_other_formulas": [{"formula": "IrGa", "space_group": "C2/m", "share_of_atoms": 0.65, "formation_energy_eV_per_atom": -0.441, "structure_is_by_analogy": true}, {"formula": "Ir3Ga5", "space_group": "P-4n2", "share_of_atoms": 0.2, "formation_energy_eV_per_atom": -0.517, "structure_is_from": "the Materials Project"}, {"formula": "Pd2Ga", "space_group": "Pnma", "share_of_atoms": 0.15, "formation_energy_eV_per_atom": -0.645, "structure_is_from": "the Materials Project"}], "energy_above_that_mixture_meV_per_atom": 23}, "notes_on_the_results": {"notes": ["The IrGa in the mixture lies 11 meV per atom below a measured form, which is in space group Pm-3m (COD 1523837).", "No lower state came from starting with parallel spins."]}, "run_times": {"relaxation_and_ground_state": ["The learned potential PET-MAD, first guess at the structure, which DFT may not use (10 atoms): 10 s on 4 vCPUs (Intel Xeon).", "Our DFT code, r²SCAN single point, 5 runs (10 atoms): from 10 s (64 k-points, spin-polarised) to 19 s (288 k-points, spin-polarised, light settings) on 4 vCPUs (AMD EPYC), summing to 77 s.", "Our DFT code, r²SCAN relaxation (10 atoms, 324 k-points, 5 steps): 9 s on 16 vCPUs (AMD EPYC).", "Our DFT code, r²SCAN single point with band energies (10 atoms, 507 k-points, bands at 169 k-points): 12 s on 16 vCPUs (AMD EPYC).", "Our DFT code, r²SCAN single point with density of states (10 atoms, 162 k-points, 1,296-point k-mesh for the density of states): 22 s on 4 vCPUs (AMD EPYC).", "Our DFT code, r²SCAN+SOC single point with density of states (10 atoms, 162 k-points, 1,296-point k-mesh for the density of states): 23 s on 16 vCPUs (AMD EPYC).", "Together these used 19 vCPU-minutes."]}}